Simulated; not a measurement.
{"material": "amorphous SiO₂/largely crystalline HfO₂ with an oxide layer of 75% Ag and 25% C", "family": "dipole layers between amorphous silica and largely crystalline hafnia", "design": {"dopant": "C", "codopant": "Ag", "share": 75}, "added_cations_1e14_per_cm2": {"Ag": 5.44, "C": 1.81}, "method": "Learned potentials made this structure. NEP89 quenched the two films, and PET-MAD relaxed them, and then, with every mass set to 25 u, melted the middle of the stack at 5000 K, held it at 3200 K for 4.5 ps, cooled it to 1400 K in 9 ps and then to 100 K, and relaxed it. r²SCAN at 500 eV (PAW, Γ point, dipole correction) then relaxed it for up to 12 steps, towards 0.12 eV/Å. Atoms tagged 0 stayed where the potentials put them, and those tagged 2 moved as one body. The undoped stacks' and crystalline oxides' values were calculated beforehand in the DFT code, with the same PAW files. A threshold shift is the vacuum step of a blank, which is the same stack with a layer of HfO₂, less this stack's. In trials with C alone, no chain of bonds joined the silica to the hafnia in 12 of 16 cells. The shift of such a cell is that of two separate faces with the oxide between them, and not of a bonded gate stack. About half of the carbon was free CO₂.", "check_against_measurements": "This method missed its check: for six elements, differences between mean shifts were 0.32 V off, where 0.25 was allowed and predicting no change gives 0.44. That supports a large change's direction, and not its size. The other quantities are unchecked. No measured shift was compared for Ag. No measured shift was compared for C.", "limits": "There is no silicon channel, gate metal or fixed charge, and the layer was put at the interface by hand. The potentials have no explicit long-range electrostatics. PET-MAD's energies favour large dipoles more than r²SCAN's do, so it probably exaggerates differences between layers. The slab's free faces can set its gap. The melt's height is fixed by an assumed volume for each oxide, which the added thickness mostly repeats.", "note": "This is one small glass. Its step scatters from glass to glass by 0.6 to 1.2 V, depending on the layer, so only the mean of many is a prediction. A state's shares are as the DFT code divides it among the atoms, and another division would give other shares.", "zero_of_the_shifts": "The blank only adds HfO₂ to HfO₂, which should shift nothing, yet its vacuum step lies 0.26 ± 0.05 V from that of the stack with no layer, for an unknown cause. So the zero of these shifts is unsure by about that much, and those from the blank were mostly more negative than the measured ones.", "threshold_shift_of_all_cells_V": {"mean": -0.906, "standard_error": 0.093, "cells": 125, "mean_from_the_stack_with_no_layer": -0.631}, "r2SCAN": {"vacuum_step_hafnia_less_silica_eV": 0.214, "slab_gap_eV": 2.61, "highest_filled_state_shares": {"O": 0.37, "Si": 0.0, "Hf": 0.03, "Ag": 0.59, "C": 0.0}, "lowest_empty_state_shares": {"O": 0.48, "Si": 0.07, "Hf": 0.05, "Ag": 0.39, "C": 0.01}, "threshold_shift_V": -2.005, "largest_force_left_eV_per_angstrom": 0.26, "dopants": {"Ag": {"effective_coordination_number": 3.32, "oxygen_bond_angstrom": 2.305, "share_of_its_oxygens_on_Si": 0.21, "share_of_its_oxygens_on_Hf": 0.74}, "C": {"effective_coordination_number": 2.88, "oxygen_bond_angstrom": 1.277, "share_of_its_oxygens_on_Si": 0.17, "share_of_its_oxygens_on_Hf": 0.5}}, "Si_O_Si_bridges": 45, "oxygens_on_one_Si": 5, "O_O_bonds": 0}, "structure_from_the_learned_potentials": {"cell_angstrom": [10.5, 10.5, 29.0], "elements": "O O Si O Si O Si O O O O Si O Si O O Si O O O O O O Si O O O O Si O O O Si Si Si O O Si O O Si O Si O O Si Si O O Si O Si Si O Si Si O O O O O O O O O O O Si O O Si Si Hf O O Hf O Hf Hf O O O O O O Hf O Hf O O O O O Hf Hf O Hf Hf O O Hf Hf O O Hf Hf Hf O O Hf O Hf O O O O O O Hf Hf O O O Hf O Hf O O O O O O O O O O O O Hf O O O Hf Hf Ag Ag O O C Ag O Ag O Ag O Ag C O O", "tags": "111000110001001010101111110011110111101001001100010100001011100110110101222222112212222211212222122111211211212111222212121211211121111121121121111111111111111", "positions_angstrom": [[7.514, 2.693, 10.4], [3.338, 5.692, 10.084], [0.873, 8.002, 11.339], [10.055, 2.446, 9.033], [4.059, 4.326, 6.083], [10.076, 6.903, 7.875], [3.265, 6.051, 11.681], [7.739, 5.747, 11.669], [9.13, 8.247, 5.996], [6.52, 6.773, 7.838], [8.006, 0.011, 5.928], [5.247, 9.831, 10.803], [5.602, 4.932, 6.017], [1.937, 6.441, 5.775], [1.113, 7.623, 9.801], [5.473, 0.71, 6.666], [5.704, 7.932, 12.924], [7.048, 4.171, 8.07], [7.263, 8.065, 12.467], [9.766, 10.467, 7.781], [8.896, 0.466, 10.278], [5.569, 8.473, 9.946], [4.121, 0.31, 10.178], [4.004, 1.679, 9.292], [5.466, 2.251, 8.906], [2.76, 0.37, 12.833], [3.003, 5.303, 5.237], [2.064, 6.485, 7.4], [1.372, 0.579, 12.084], [8.334, 1.63, 12.575], [1.328, 4.141, 9.468], [5.062, 6.523, 12.111], [3.913, 1.186, 6.51], [8.297, 7.254, 11.45], [6.48, 3.418, 9.386], [0.388, 4.127, 15.343], [2.228, 7.29, 11.969], [9.46, 9.825, 6.291], [5.821, 4.572, 10.356], [7.665, 1.368, 8.123], [1.809, 9.397, 6.032], [9.882, 7.427, 11.782], [6.841, 5.403, 7.014], [6.835, 9.361, 8.041], [8.031, 7.689, 9.899], [9.713, 2.452, 12.85], [6.793, 7.977, 8.897], [0.389, 10.054, 5.507], [3.007, 0.001, 5.8], [7.755, 1.262, 11.128], [3.948, 2.685, 5.791], [2.93, 4.398, 9.145], [1.074, 7.456, 8.236], [0.328, 6.162, 5.47], [9.141, 1.09, 8.797], [9.542, 6.713, 6.348], [0.349, 1.335, 13.13], [3.537, 4.511, 7.564], [3.433, 3.045, 9.925], [4.815, 9.194, 12.289], [10.2, 3.613, 18.394], [3.166, 1.264, 7.955], [1.465, 8.93, 7.595], [10.213, 3.348, 11.567], [6.479, 0.296, 11.178], [2.218, 7.992, 5.27], [0.848, 9.582, 11.647], [6.252, 5.089, 11.84], [8.254, 5.712, 6.235], [1.389, 1.563, 10.749], [6.946, 0.243, 7.172], [0.558, 2.894, 10.224], [9.896, 8.785, 23.326], [2.893, 2.288, 21.757], [8.142, 4.692, 23.752], [8.145, 0.878, 22.237], [9.891, 2.29, 21.754], [4.644, 0.878, 22.24], [4.879, 5.106, 18.02], [5.84, 9.106, 18.685], [2.893, 7.536, 21.74], [1.145, 9.93, 23.758], [8.197, 6.203, 20.047], [8.148, 9.934, 23.758], [9.895, 5.008, 21.938], [6.395, 8.787, 23.33], [6.393, 10.262, 21.948], [1.146, 6.123, 22.22], [4.649, 3.718, 16.55], [6.73, 4.106, 18.15], [4.641, 9.933, 23.763], [1.052, 6.223, 20.162], [9.9, 7.536, 21.738], [2.895, 3.541, 23.338], [6.394, 3.544, 23.334], [8.142, 2.248, 23.709], [3.118, 2.328, 19.657], [9.893, 3.542, 23.336], [9.896, 10.262, 21.942], [3.96, 7.119, 17.513], [2.781, 6.965, 19.338], [3.795, 9.992, 14.333], [4.646, 2.246, 23.714], [4.629, 1.188, 20.142], [6.614, 7.52, 19.637], [1.145, 0.877, 22.236], [9.798, 2.07, 19.553], [8.267, 3.472, 19.944], [1.144, 7.487, 23.696], [10.117, 7.57, 19.521], [1.145, 4.686, 23.754], [8.607, 4.839, 18.4], [7.395, 9.207, 16.596], [4.758, 6.495, 20.009], [6.395, 5.009, 21.932], [8.147, 7.494, 23.691], [6.39, 2.289, 21.753], [2.896, 5.006, 21.94], [5.52, 8.336, 16.803], [8.145, 6.127, 22.218], [8.748, 4.332, 16.054], [4.646, 4.69, 23.754], [6.325, 1.384, 17.877], [2.894, 8.784, 23.328], [7.932, 0.992, 20.083], [7.708, 10.313, 18.274], [1.14, 2.243, 23.711], [6.459, 6.62, 17.793], [1.364, 8.408, 18.917], [3.038, 1.664, 17.774], [6.396, 7.539, 21.739], [9.705, 6.504, 17.932], [1.204, 1.47, 20.057], [1.853, 9.879, 15.36], [2.854, 5.073, 18.621], [2.773, 8.078, 14.564], [4.648, 7.493, 23.691], [4.692, 3.664, 19.55], [6.454, 2.58, 19.625], [2.894, 10.261, 21.944], [4.474, 9.987, 16.312], [8.368, 8.746, 19.426], [4.645, 6.125, 22.219], [4.653, 1.653, 16.687], [1.406, 4.661, 17.16], [1.081, 10.32, 17.667], [2.958, 4.88, 12.677], [4.416, 1.382, 14.703], [9.653, 3.98, 15.237], [6.516, 4.035, 15.247], [5.404, 8.175, 14.479], [9.348, 8.333, 16.365], [0.782, 7.868, 15.515], [3.851, 3.127, 13.571], [9.206, 3.375, 14.113], [2.202, 5.712, 14.699], [1.741, 8.592, 15.174], [9.476, 0.734, 18.039], [6.07, 4.161, 13.066]]}, "structure_after_r2SCAN": {"cell_angstrom": [10.5, 10.5, 29.0], "elements": "O O Si O Si O Si O O O O Si O Si O O Si O O O O O O Si O O O O Si O O O Si Si Si O O Si O O Si O Si O O Si Si O O Si O Si Si O Si Si O O O O O O O O O O O Si O O Si Si Hf O O Hf O Hf Hf O O O O O O Hf O Hf O O O O O Hf Hf O Hf Hf O O Hf Hf O O Hf Hf Hf O O Hf O Hf O O O O O O Hf Hf O O O Hf O Hf O O O O O O O O O O O O Hf O O O Hf Hf Ag Ag O O C Ag O Ag O Ag O Ag C O O", "tags": "111000110001001010101111110011110111101001001100010100001011100110110101222222112212222211212222122111211211212111222212121211211121111121121121111111111111111", "positions_angstrom": [[7.518, 2.672, 10.386], [3.358, 5.693, 10.053], [0.941, 7.975, 11.321], [10.055, 2.446, 9.033], [4.059, 4.326, 6.083], [10.076, 6.903, 7.875], [3.33, 6.065, 11.65], [7.788, 5.724, 11.531], [9.13, 8.247, 5.996], [6.52, 6.773, 7.838], [8.006, 0.011, 5.928], [5.295, 9.811, 10.839], [5.602, 4.932, 6.017], [1.937, 6.441, 5.775], [1.163, 7.59, 9.786], [5.473, 0.71, 6.666], [5.87, 7.804, 12.851], [7.048, 4.171, 8.07], [7.372, 8.08, 12.3], [9.766, 10.467, 7.781], [8.892, 0.446, 10.26], [5.606, 8.461, 9.966], [4.177, 0.263, 10.151], [4.012, 1.652, 9.3], [5.467, 2.222, 8.878], [2.886, 0.405, 12.592], [3.003, 5.303, 5.237], [2.064, 6.485, 7.4], [1.441, 0.55, 11.958], [8.416, 1.623, 12.554], [1.367, 4.115, 9.404], [5.155, 6.492, 11.974], [3.913, 1.186, 6.51], [8.384, 7.219, 11.339], [6.485, 3.381, 9.362], [0.732, 4.058, 15.043], [2.322, 7.323, 11.922], [9.46, 9.825, 6.291], [5.809, 4.54, 10.292], [7.665, 1.368, 8.123], [1.809, 9.397, 6.032], [9.954, 7.371, 11.719], [6.841, 5.403, 7.014], [6.835, 9.361, 8.041], [8.1, 7.685, 9.799], [9.825, 2.406, 12.786], [6.793, 7.977, 8.897], [0.389, 10.054, 5.507], [3.007, 0.001, 5.8], [7.781, 1.256, 11.139], [3.948, 2.685, 5.791], [2.968, 4.385, 9.148], [1.074, 7.456, 8.236], [0.328, 6.162, 5.47], [9.141, 1.09, 8.797], [9.542, 6.713, 6.348], [0.448, 1.28, 13.029], [3.537, 4.511, 7.564], [3.467, 3.031, 9.936], [4.943, 9.124, 12.346], [10.708, 3.479, 18.029], [3.166, 1.264, 7.955], [1.465, 8.93, 7.595], [10.301, 3.328, 11.519], [6.498, 0.302, 11.221], [2.218, 7.992, 5.27], [0.887, 9.555, 11.587], [6.301, 5.07, 11.745], [8.254, 5.712, 6.235], [1.419, 1.51, 10.61], [6.946, 0.243, 7.172], [0.608, 2.876, 10.17], [10.383, 8.614, 22.93], [3.38, 2.116, 21.361], [8.628, 4.52, 23.357], [8.632, 0.706, 21.842], [10.378, 2.119, 21.358], [5.13, 0.706, 21.845], [5.36, 5.024, 17.739], [6.31, 9.034, 18.357], [3.38, 7.364, 21.345], [1.631, 9.758, 23.362], [8.679, 6.097, 19.675], [8.634, 9.763, 23.363], [10.382, 4.837, 21.542], [6.882, 8.615, 22.934], [6.88, 10.091, 21.552], [1.633, 5.952, 21.825], [5.1, 3.67, 16.221], [7.199, 4.062, 17.866], [5.128, 9.762, 23.367], [1.519, 6.079, 19.773], [10.386, 7.365, 21.342], [3.382, 3.37, 22.943], [6.881, 3.373, 22.938], [8.629, 2.077, 23.314], [3.604, 2.21, 19.301], [10.38, 3.371, 22.94], [10.383, 10.091, 21.546], [4.365, 7.029, 17.176], [3.238, 6.844, 19.006], [3.876, 10.093, 14.148], [5.133, 2.075, 23.318], [5.102, 1.046, 19.737], [7.113, 7.441, 19.259], [1.632, 0.705, 21.84], [10.286, 1.923, 19.152], [8.769, 3.316, 19.581], [1.631, 7.316, 23.3], [10.599, 7.465, 19.15], [1.632, 4.514, 23.358], [9.122, 4.731, 18.089], [7.777, 9.147, 16.186], [5.247, 6.344, 19.623], [6.881, 4.838, 21.537], [8.634, 7.322, 23.296], [6.877, 2.117, 21.358], [3.383, 4.835, 21.544], [5.922, 8.263, 16.478], [8.632, 5.955, 21.823], [9.16, 4.454, 15.885], [5.133, 4.519, 23.359], [6.816, 1.324, 17.482], [3.381, 8.613, 22.933], [8.405, 0.841, 19.685], [8.177, 10.219, 17.878], [1.627, 2.072, 23.315], [6.889, 6.58, 17.421], [1.851, 8.298, 18.586], [3.496, 1.589, 17.4], [6.883, 7.368, 21.344], [10.216, 6.388, 17.592], [1.687, 1.298, 19.659], [2.01, 9.752, 15.06], [3.321, 4.937, 18.261], [3.191, 8.022, 14.427], [5.135, 7.321, 23.296], [5.168, 3.532, 19.212], [6.943, 2.466, 19.261], [3.381, 10.089, 21.549], [4.895, 9.959, 15.933], [8.856, 8.628, 18.993], [5.132, 5.954, 21.823], [5.115, 1.622, 16.355], [1.859, 4.596, 16.8], [1.686, 10.28, 17.492], [3.062, 4.935, 12.676], [4.632, 1.422, 14.408], [10.002, 3.989, 15.052], [7.002, 4.242, 15.021], [5.805, 7.664, 14.402], [9.653, 8.227, 15.82], [1.103, 7.667, 15.116], [3.878, 3.184, 13.498], [9.384, 3.338, 14.042], [3.563, 5.683, 14.983], [2.045, 8.434, 14.889], [9.939, 0.616, 17.624], [6.159, 4.148, 12.977]]}, "run_times": ["melt and quench of 2 cells with the learned potential PET-MAD, 64 runs (159 atoms): 2,135 to 7,452 s each on 4 vCPUs (AMD EPYC, Intel Xeon).", "r²SCAN relaxation, 126 runs (159 atoms): 114 to 886 s each on 16 vCPUs (AMD EPYC, Intel Xeon).", "HSE06 single point, 4 runs (159 atoms): 567 to 666 s each on 16 vCPUs (AMD EPYC, Intel Xeon)."]}